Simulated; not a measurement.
{"formula": "BaF2", "space_group": "Fm-3m", "property": "point defect", "of": {"defect": "Sc on Ba's site"}, "method": {"name": "HSE06 supercell at one k-point, with the atoms held where r²SCAN left them after a search in PBEsol, and corrected for its size, with a higher spin's energy counted from its closed shell's by a second code", "program": "VASP 6.6.1, with our DFT code for the band gap and the permittivities, our DFT code for the energy of a higher spin against its closed shell, and pydefect 0.10.1 for the correction", "known_error": "Twenty donors' levels were 0.13 eV from measured ones on average, but the eight deeper than 0.1 eV were 0.3 off and the worst 1.2. None of those checks against measurement had a state whose energy was counted from its closed shell's by a second code, as one is here."}, "notes": ["Where Sc has a partly filled d or f shell, its levels are less sure, since its structures and spins come from semilocal functionals, and a hybrid too can misplace such a shell.", "Only the nearest neighbours are listed, so longer bonds may be left out.", "The remaining notes are on the crystal's structure and ground state.", "The gap of a halide in r²SCAN is typically 25 to 35% too narrow, by our tests."], "caution": "Some of these results are doubtful; see the notes after them.", "values": {"host_band_gap_eV": 8.77, "stable_charges": [1, 0, -1], "transition_levels": [{"charges": "+1/0", "above_valence_band_eV": 7.64, "below_conduction_band_eV": 1.12}, {"charges": "0/-1", "above_valence_band_eV": 8.02, "below_conduction_band_eV": 0.75}]}, "structure": {"cell": {"a": 6.194}, "sites": [["Ba", "4a", 0, 0, 0], ["F", "8c", 0.25, 0.25, 0.25]], "relaxed_in": "r²SCAN", "starting_structure": "a measured one from the Crystallography Open Database"}, "ground_state": {"method": "r²SCAN", "program": "our DFT code", "energy_above_hull_meV_per_atom": 0, "magnetic_order": "none"}, "notes_on_the_results": {"notes": ["Charges from +2 to −3 were calculated, in a supercell of 48 atoms whose images lie 10.7 Å apart. There, at one mean-value k-point, away from Γ, VASP relaxed 23 defect structures with PBEsol, and then, with r²SCAN, the best at each charge that the defect held. A relaxation stops, often at its first step in the second functional, once it is predicted to gain under 4 meV more in the first or 8 meV in the second, and that gain is counted. One that runs out of steps may have up to 50 meV left. The size correction (after Kumagai and Oba) uses a static permittivity of 7.7.", "VASP then ran HSE06 on six of the defect's structures and on the perfect cell, with the atoms held. Those are the states that were stable in r²SCAN or might become so, with any other spin that lay lowest in PBEsol but that neither of the two could hold, and the hybrid hasn't tested any other charge. The valence-band top is the perfect cell's highest level, moved by r²SCAN's step from its k-point to the true top, and the gap of 8.8 eV is HSE06's by our DFT code.", "As the Fermi level rises through the gap, the defect's charge goes from +1 to 0, then −1. (+1/0) lies 7.64 eV above the valence-band top and 1.12 eV below the conduction-band bottom. (0/−1) lies 8.02 eV above the valence-band top and 0.75 eV below the conduction-band bottom.", "At a charge of +1, it has 8 F at 2.25 Å, where Ba had 8 F at 2.68 Å. At a charge of 0, with one unpaired electron and 94% of the atoms' spin on one Sc, it has 4 F at 2.06 Å, where Ba had 8 F at 2.68 Å (of which 4 F are now 3.42 to 3.44 Å away), and lies 0.9 Å off the site. At a charge of −1, it has 4 F at 2.06 Å, where Ba had 8 F at 2.68 Å (of which 4 F are now 3.86 Å away), and lies 1.2 Å off the site.", "Where a closed shell's last filled and first empty orbitals lay close in energy and were at least partly localised, our DFT code relaxed it in r²SCAN both without spin and as a triplet. For the charge of −3, where they lay 0.62 eV apart, the triplet was then relaxed in VASP too, and there it lies 0.63 eV lower than the closed shell, and so takes its place. Our DFT code then ran HSE06 on both spins, each held at its own structure in r²SCAN. The higher spin's energy is VASP's for the closed shell plus our DFT code's difference, and its atoms' spins are our DFT code's, by Hirshfeld's partition. In HSE06 the triplet at −3 is 0.58 eV lower than the closed shell, and takes its place. No state with opposed spins and no net moment was sought.", "Where this defect's charge is −2 or −3, an atom has left its site, or a carrier lies some way off, so the defect has no clear centre. The size correction's point charge is then put at whichever of several places, among the defect's parts, makes the correction largest. One point charge describes so extended a defect only roughly, so those energies and their levels are less sure.", "HSE06 often makes so wide a gap too narrow, by a few tenths of an eV or, in the widest, by over 2 eV, so levels may lie further from one edge or both than is given, and one just inside the true gap may be missed.", "Any figure here that rests on the energy at a charge of −3 may be only rough. The size correction takes the defect for one point charge, which fits at least one of its states there poorly."]}, "run_times": {"this_property": ["Our DFT code, r²SCAN single point (3 atoms, 6×6×6 k-mesh): 4 s on 4 vCPUs (AMD EPYC).", "Our DFT code, HSE06 single point with band energies (3 atoms, 5×5×5 k-mesh, bands at 2 k-points): 8 s on 16 vCPUs (AMD EPYC).", "Our DFT code, r²SCAN single point with band energies (3 atoms, 7×7×7 k-mesh, bands at 4 k-points): 4 s on 4 vCPUs (AMD EPYC).", "Our DFT code, r²SCAN DFPT Γ-point phonons, permittivity and Born charges with their ground state (3 atoms, 6×6×6 k-mesh, further k-points of its own for the field's response): 9 s on 4 vCPUs (AMD EPYC).", "pydefect, finite-size charge corrections, 33 runs: 2 to 3 s each on 4 vCPUs, summing to 80 s.", "Our DFT code, r²SCAN relaxation of a supercell's atoms, to compare its spins, 2 runs (48 atoms, 1 k-point): 2.4 min (4 steps) and 24 min (spin-polarised, 16 steps) on 4 vCPUs (Intel Xeon).", "Our DFT code, HSE06 single point of a supercell, to compare its spins, 2 runs (48 atoms, 1 k-point): 3.4 min and 7.2 min (spin-polarised) on 4 vCPUs (Intel Xeon).", "Its runs, timed or not, include those on the perfect crystal, and the semilocal search for the defect's structures."]}}